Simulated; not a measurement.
{"material": "amorphous SiO₂/largely crystalline HfO₂ with an oxide layer of 75% Pr and 25% Sc", "family": "dipole layers between amorphous silica and largely crystalline hafnia", "design": {"dopant": "Pr", "codopant": "Sc", "share": 25}, "added_cations_1e14_per_cm2": {"Pr": 5.44, "Sc": 1.81}, "method": "Learned potentials made this structure. NEP89 quenched the two films, and PET-MAD relaxed them, and then, with every mass set to 25 u, melted the middle of the stack at 5000 K, held it at 3200 K for 4.5 ps, cooled it to 1400 K in 9 ps and then to 100 K, and relaxed it. r²SCAN in our DFT code at 500 eV (PAW, Γ point, dipole correction) then relaxed it for up to 12 steps, towards 0.12 eV/Å. Atoms tagged 0 stayed where the potentials put them, and those tagged 2 moved as one body. The undoped stacks' and crystalline oxides' values were calculated beforehand in our DFT code, with the same PAW files. A threshold shift is the vacuum step of a blank, which is the same stack with a layer of HfO₂, less this stack's. The learned potential is poor for open 4f shells, so it melted La in place of Pr, and only the DFT relaxation tells the two apart. There Pr is trivalent, with its 4f electrons held in the core, so their levels are left out of the gap.", "check_against_measurements": "This method missed its check: for six elements, differences between mean shifts were 0.32 V off, where 0.25 was allowed and predicting no change gives 0.44. That supports a large change's direction, and not its size. The other quantities are unchecked. No measured shift was compared for Pr. Measured with Sc alone, in other stacks: −0.05 V for a whole film of its oxide, with fixed charge taken out (Adachi et al., ECS Transactions 11(4), 157, 2007).", "limits": "There is no silicon channel, gate metal or fixed charge, and the layer was put at the interface by hand. The potentials have no explicit long-range electrostatics. PET-MAD's energies favour large dipoles more than r²SCAN's do, so it probably exaggerates differences between layers. The slab's free faces can set its gap. The melt's height is fixed by an assumed volume for each oxide, which the added thickness mostly repeats.", "note": "This is one small glass. Its step scatters from glass to glass by 0.6 to 1.2 V, depending on the layer, so only the mean of many is a prediction. A state's shares are as our DFT code divides it among the atoms, and another division would give other shares.", "caution": "Some of these results are doubtful; see the notes after them.", "zero_of_the_shifts": "The blank only adds HfO₂ to HfO₂, which should shift nothing, yet its vacuum step lies 0.26 ± 0.05 V from that of the stack with no layer, for an unknown cause. So the zero of these shifts is unsure by about that much, and those from the blank were mostly more negative than the measured ones.", "threshold_shift_of_all_cells_V": {"mean": -0.651, "standard_error": 0.072, "cells": 128, "mean_from_the_stack_with_no_layer": -0.387}, "r2SCAN": {"vacuum_step_hafnia_less_silica_eV": -0.788, "slab_gap_eV": 4.19, "highest_filled_state_shares": {"O": 0.94, "Si": 0.01, "Hf": 0.01, "Sc": 0.0, "Pr": 0.04}, "lowest_empty_state_shares": {"O": 0.4, "Si": 0.0, "Hf": 0.59, "Sc": 0.01, "Pr": 0.0}, "threshold_shift_V": -0.839, "largest_force_left_eV_per_angstrom": 0.095, "dopants": {"Pr": {"effective_coordination_number": 5.54, "oxygen_bond_angstrom": 2.428, "share_of_its_oxygens_on_Si": 0.63, "share_of_its_oxygens_on_Hf": 0.37}, "Sc": {"effective_coordination_number": 4.32, "oxygen_bond_angstrom": 2.088, "share_of_its_oxygens_on_Si": 0.33, "share_of_its_oxygens_on_Hf": 0.56}}, "Si_O_Si_bridges": 41, "oxygens_on_one_Si": 14, "O_O_bonds": 0}, "structure_from_the_learned_potentials": {"cell_angstrom": [10.5, 10.5, 29.0], "elements": "O O O Si O Si Si Si O O O O O O Si O Si Si O O O O O O Si O Si O O Si Si Si O Si O O O Si Si O O O O O O O O Si O O O Si O Si O O O O O O Si O Si O Si O Si O Si O Si O O O O O O O Hf O O O O O O Hf Hf Hf O Hf O Hf O O Hf O O O O O O O O O O Hf O O Hf O O O O Hf O Hf Hf O O O O Hf O Hf O O Hf O O O Hf Hf O O Hf Hf Hf Hf O Hf Hf O O Hf Sc O O Sc O O Pr O Pr Pr O O O O O Pr Pr Pr O O", "tags": "10100011111111100111100011000101010111110011101110101110000000100111000011211211212212221111122212121121122211221111222221211221111121222221222111111111111111111111", "positions_angstrom": [[5.545, 7.736, 11.348], [4.009, 0.845, 5.641], [1.262, 0.426, 11.982], [4.506, 9.771, 5.756], [3.148, 3.468, 6.108], [2.521, 4.906, 6.705], [3.448, 4.963, 9.643], [8.789, 3.013, 9.094], [5.984, 10.091, 12.515], [7.441, 2.881, 12.096], [8.651, 7.379, 12.332], [10.073, 6.033, 10.502], [2.211, 5.616, 10.446], [5.603, 9.734, 9.76], [6.905, 2.065, 10.716], [4.399, 2.02, 8.001], [7.486, 9.611, 5.947], [4.047, 2.035, 9.601], [4.421, 6.033, 15.665], [2.99, 0.91, 10.053], [1.134, 2.004, 14.247], [7.993, 0.663, 5.806], [10.472, 0.589, 6.19], [8.596, 8.468, 5.533], [5.182, 9.341, 11.329], [3.984, 4.068, 13.831], [9.773, 7.464, 6.089], [3.448, 8.718, 5.045], [9.188, 4.302, 8.218], [2.848, 0.49, 11.628], [3.411, 1.947, 6.704], [3.739, 4.564, 15.365], [0.634, 7.739, 5.199], [0.446, 0.844, 13.338], [2.069, 1.305, 7.362], [3.452, 1.547, 12.676], [0.083, 9.958, 14.063], [8.778, 6.953, 10.792], [9.103, 2.924, 12.101], [7.234, 3.101, 9.496], [2.666, 6.396, 5.997], [0.243, 10.16, 8.586], [9.071, 8.421, 10.0], [3.276, 3.412, 10.021], [9.525, 1.446, 12.753], [9.349, 5.873, 6.016], [3.596, 9.537, 11.647], [1.04, 6.641, 10.96], [1.108, 8.0, 10.008], [8.902, 1.745, 8.084], [5.304, 1.934, 10.611], [9.834, 4.478, 6.73], [4.873, 5.457, 10.204], [5.917, 6.116, 16.381], [9.614, 2.956, 10.514], [1.863, 9.152, 6.885], [10.144, 7.732, 7.666], [6.03, 9.548, 5.174], [9.42, 3.087, 5.924], [0.948, 4.583, 6.879], [9.185, 1.55, 6.484], [3.348, 5.159, 8.062], [5.88, 6.709, 10.134], [7.209, 9.273, 7.51], [2.166, 7.961, 5.77], [7.753, 0.728, 10.691], [10.415, 8.607, 9.036], [4.676, 3.631, 16.316], [1.078, 0.036, 7.246], [4.611, 9.432, 7.354], [5.838, 8.989, 8.308], [5.655, 7.423, 8.697], [7.892, 8.654, 14.625], [2.113, 4.35, 15.527], [1.686, 4.274, 23.903], [6.14, 5.36, 17.89], [8.648, 6.042, 18.229], [4.125, 0.765, 23.953], [9.857, 0.816, 18.546], [8.357, 4.28, 20.044], [1.721, 2.527, 21.946], [5.824, 0.832, 20.278], [1.685, 0.774, 23.899], [6.938, 7.768, 23.904], [3.109, 4.228, 20.041], [5.562, 4.268, 22.43], [0.314, 4.271, 22.427], [8.231, 6.017, 23.527], [8.389, 0.781, 20.081], [7.206, 2.474, 19.867], [8.567, 9.655, 18.134], [2.067, 6.019, 19.844], [7.202, 1.884, 15.403], [4.128, 4.267, 23.954], [5.562, 0.766, 22.431], [9.375, 0.77, 23.955], [0.685, 6.008, 18.378], [1.723, 9.519, 21.945], [8.558, 2.514, 18.225], [9.378, 4.269, 23.953], [5.81, 7.621, 20.135], [3.286, 9.435, 18.08], [9.694, 2.522, 22.137], [0.676, 2.708, 18.267], [3.654, 6.038, 18.371], [8.229, 9.517, 23.529], [9.699, 9.522, 22.14], [4.446, 2.517, 22.14], [7.282, 9.582, 19.856], [0.586, 4.261, 20.303], [6.972, 6.02, 21.944], [9.697, 6.019, 22.134], [3.112, 7.821, 20.076], [4.545, 4.107, 18.536], [8.33, 7.797, 19.957], [9.851, 4.366, 18.61], [8.228, 2.519, 23.53], [4.447, 9.516, 22.137], [6.974, 9.513, 21.946], [6.937, 4.271, 23.9], [1.687, 7.768, 23.897], [4.538, 0.792, 18.351], [1.723, 6.016, 21.941], [9.867, 7.716, 18.511], [3.11, 0.707, 19.951], [4.448, 6.017, 22.137], [0.311, 0.772, 22.43], [5.877, 9.647, 18.413], [0.572, 7.767, 20.262], [5.81, 4.278, 20.223], [1.994, 9.511, 19.848], [1.996, 2.507, 19.836], [9.379, 7.767, 23.95], [0.578, 0.837, 20.228], [0.314, 7.768, 22.425], [5.566, 7.766, 22.43], [2.978, 6.016, 23.526], [2.977, 2.518, 23.528], [4.127, 7.766, 23.954], [7.242, 5.983, 19.761], [2.979, 9.515, 23.528], [6.971, 2.517, 21.947], [6.934, 0.768, 23.9], [4.549, 7.9, 18.553], [0.665, 2.842, 16.126], [9.591, 4.003, 16.44], [0.007, 0.897, 16.582], [7.533, 3.376, 16.524], [7.429, 6.251, 10.247], [4.784, 0.561, 16.297], [7.018, 9.92, 16.221], [5.912, 7.664, 16.865], [1.175, 9.503, 16.056], [9.011, 6.735, 14.64], [7.114, 5.435, 15.529], [9.887, 4.033, 12.94], [5.964, 2.465, 18.253], [10.195, 7.872, 16.431], [3.33, 2.475, 18.234], [1.804, 4.127, 12.897], [5.05, 1.893, 14.318], [8.278, 9.775, 12.388], [0.609, 9.52, 18.368], [1.184, 6.507, 12.552]]}, "structure_after_r2SCAN": {"cell_angstrom": [10.5, 10.5, 29.0], "elements": "O O O Si O Si Si Si O O O O O O Si O Si Si O O O O O O Si O Si O O Si Si Si O Si O O O Si Si O O O O O O O O Si O O O Si O Si O O O O O O Si O Si O Si O Si O Si O Si O O O O O O O Hf O O O O O O Hf Hf Hf O Hf O Hf O O Hf O O O O O O O O O O Hf O O Hf O O O O Hf O Hf Hf O O O O Hf O Hf O O Hf O O O Hf Hf O O Hf Hf Hf Hf O Hf Hf O O Hf Sc O O Sc O O Pr O Pr Pr O O O O O Pr Pr Pr O O", "tags": "10100011111111100111100011000101010111110011101110101110000000100111000011211211212212221111122212121121122211221111222221211221111121222221222111111111111111111111", "positions_angstrom": [[5.636, 7.706, 11.321], [4.009, 0.845, 5.641], [1.071, 0.305, 11.509], [4.506, 9.771, 5.756], [3.148, 3.468, 6.108], [2.521, 4.906, 6.705], [3.439, 4.928, 9.632], [8.729, 3.019, 9.066], [5.849, 10.092, 12.485], [7.288, 2.839, 12.006], [8.663, 7.195, 12.127], [10.091, 5.969, 10.259], [2.201, 5.617, 10.387], [5.565, 9.721, 9.749], [6.822, 2.01, 10.61], [4.399, 2.02, 8.001], [7.486, 9.611, 5.947], [3.985, 2.0, 9.57], [4.248, 5.992, 15.0], [2.984, 0.776, 9.821], [1.045, 1.875, 13.757], [7.993, 0.663, 5.806], [10.472, 0.589, 6.19], [8.596, 8.468, 5.533], [5.122, 9.279, 11.289], [3.868, 4.011, 13.194], [9.773, 7.464, 6.089], [3.448, 8.718, 5.045], [9.188, 4.302, 8.218], [2.69, 0.29, 11.345], [3.411, 1.947, 6.704], [3.605, 4.513, 14.719], [0.634, 7.739, 5.199], [0.317, 0.716, 12.906], [2.069, 1.305, 7.362], [3.214, 1.359, 12.395], [-0.028, 9.795, 13.555], [8.769, 6.832, 10.59], [8.937, 2.872, 12.06], [7.156, 3.071, 9.409], [2.666, 6.396, 5.997], [0.243, 10.16, 8.586], [9.008, 8.367, 9.902], [3.169, 3.369, 9.999], [9.351, 1.338, 12.53], [9.349, 5.873, 6.016], [3.494, 9.365, 11.471], [0.986, 6.605, 10.88], [1.069, 8.016, 10.015], [8.902, 1.745, 8.084], [5.211, 1.943, 10.614], [9.834, 4.478, 6.73], [4.858, 5.417, 10.194], [5.722, 6.116, 15.747], [9.522, 2.996, 10.502], [1.863, 9.152, 6.885], [10.144, 7.732, 7.666], [6.03, 9.548, 5.174], [9.42, 3.087, 5.924], [0.948, 4.583, 6.879], [9.185, 1.55, 6.484], [3.348, 5.159, 8.062], [5.885, 6.655, 10.096], [7.209, 9.273, 7.51], [2.166, 7.961, 5.77], [7.644, 0.677, 10.566], [10.394, 8.615, 9.02], [4.562, 3.609, 15.673], [1.078, 0.036, 7.246], [4.611, 9.432, 7.354], [5.838, 8.989, 8.308], [5.655, 7.423, 8.697], [7.836, 8.507, 14.256], [1.982, 4.27, 14.886], [1.464, 4.295, 23.252], [5.917, 5.396, 17.275], [8.43, 6.082, 17.585], [3.903, 0.786, 23.302], [9.626, 0.83, 17.908], [8.13, 4.315, 19.406], [1.499, 2.548, 21.295], [5.606, 0.862, 19.627], [1.463, 0.795, 23.248], [6.716, 7.789, 23.253], [2.897, 4.25, 19.407], [5.341, 4.289, 21.779], [0.092, 4.291, 21.776], [8.009, 6.038, 22.876], [8.166, 0.786, 19.449], [6.998, 2.492, 19.236], [8.324, 9.673, 17.478], [1.863, 6.036, 19.208], [7.098, 1.774, 14.924], [3.906, 4.288, 23.303], [5.34, 0.787, 21.78], [9.154, 0.791, 23.304], [0.473, 6.003, 17.775], [1.501, 9.539, 21.294], [8.366, 2.539, 17.622], [9.156, 4.29, 23.302], [5.582, 7.633, 19.485], [3.014, 9.431, 17.386], [9.472, 2.542, 21.486], [0.468, 2.749, 17.616], [3.42, 6.055, 17.714], [8.007, 9.538, 22.878], [9.477, 9.543, 21.489], [4.224, 2.538, 21.489], [7.054, 9.596, 19.21], [0.375, 4.261, 19.67], [6.751, 6.04, 21.293], [9.475, 6.04, 21.483], [2.901, 7.853, 19.433], [4.33, 4.139, 17.912], [8.106, 7.826, 19.331], [9.632, 4.394, 17.989], [8.006, 2.54, 22.879], [4.226, 9.537, 21.486], [6.752, 9.534, 21.296], [6.715, 4.292, 23.249], [1.465, 7.788, 23.246], [4.332, 0.836, 17.694], [1.502, 6.036, 21.29], [9.669, 7.726, 17.906], [2.894, 0.722, 19.281], [4.226, 6.037, 21.486], [0.09, 0.793, 21.779], [5.613, 9.648, 17.798], [0.368, 7.777, 19.63], [5.584, 4.289, 19.586], [1.779, 9.54, 19.218], [1.775, 2.534, 19.184], [9.157, 7.788, 23.299], [0.36, 0.878, 19.585], [0.093, 7.789, 21.774], [5.344, 7.787, 21.779], [2.757, 6.037, 22.875], [2.756, 2.539, 22.878], [3.906, 7.787, 23.303], [7.02, 6.013, 19.113], [2.757, 9.536, 22.877], [6.749, 2.538, 21.296], [6.713, 0.788, 23.249], [4.31, 7.92, 17.906], [0.408, 2.844, 15.508], [9.372, 4.093, 15.856], [-0.188, 0.917, 15.977], [7.29, 3.332, 15.969], [7.415, 6.123, 10.082], [4.567, 0.576, 15.684], [6.754, 9.849, 15.634], [5.651, 7.667, 16.219], [1.076, 9.49, 15.571], [9.013, 6.436, 14.322], [6.93, 5.397, 14.947], [9.701, 3.948, 12.956], [5.771, 2.493, 17.612], [10.162, 7.776, 15.901], [3.123, 2.51, 17.591], [1.677, 3.91, 12.429], [5.0, 1.874, 13.744], [8.232, 9.566, 12.226], [0.354, 9.551, 17.79], [1.018, 6.35, 12.453]]}, "notes_on_the_results": {"known_limit": "Where our DFT code holds a lanthanide's 4f shell in the core, it uses pslibrary's PAW files with an added f projector. That projector was set by agreement with VASP, so a repeat in VASP isn't wholly independent. "}, "run_times": ["melt and quench of 2 cells with the learned potential PET-MAD, 64 runs (164 atoms): 2,229 to 6,141 s each on 4 vCPUs (AMD EPYC, Intel Xeon).", "r²SCAN relaxation in our DFT code, 128 runs (164 atoms): 141 to 1,591 s each on 16 vCPUs (AMD EPYC, Intel Xeon).", "HSE06 single point in our DFT code, 4 runs (164 atoms): 401 to 1,098 s each on 16 vCPUs (AMD EPYC, Intel Xeon)."]}